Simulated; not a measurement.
{"formula": "BiZnF5", "space_group": "C2/c", "property": "orbital make-up of the electronic states", "method": {"name": "r²SCAN, with Löwdin's projections of the states", "program": "our DFT code", "known_error": "In our tests on 61 crystals, our DFT code and VASP agreed within 0.05 eV on a centre and 1 point on a share nine times in ten, but another choice of orbitals often changes a share by 10 to 60% of itself, and typically moves a centre by 0.1 eV, or by 0.3 for an early metal's d and 0.7 for a metal's p."}, "notes": ["Our DFT code projects the states on free atoms' orbitals, made orthogonal by Löwdin's method, and our own script averages over energy, so counts and shares are approximate.", "A shell's centre is the mean energy of the middle 80% of its filled states, over all its element's atoms, and its marks are the means around their 10% and 90% points. Its count includes its share of the bonds, so a formally empty shell has one too.", "What a shell has below the lowest energy that is counted, as in the 2s bands of N, O and F, is left out, so its count can be short.", "In our tests against measurement (in arXiv:1505.05245 and arXiv:2007.11150), r²SCAN put the d states of Zn and Cd 1.6 to 3.2 eV too high.", "Energies are from the valence-band top, and states are counted down to −12 eV, or −17 for Bi 6s and Zn 3d. A shell may have gaps between its marks, so its centre is a mean and needn't be a level. Weight in a distant band can pull a mark far out, and the centre too.", "The shares of the highest filled and the lowest empty state are means over any states that are degenerate with them. Those within 0.3 eV can differ, since a flatter band nearby can outweigh that state.", "The rest of the states lies in shells that aren't named, such as most elements' outer s, or in no orbital, as between the atoms. Most metals' empty p shells aren't projected on, so their neighbours' counts and shares take in part of that weight.", "These states are calculated without spin–orbit coupling, which would split Bi 6p.", "The remaining notes are on the crystal's structure and ground state.", "Without spin–orbit coupling, the gap in r²SCAN of a compound of Pb, Bi or Po can be far wider than the real one, as it is in PbTe and Bi₂Te₃.", "With spin–orbit coupling a gap in r²SCAN is usually too narrow, so it needn't be nearer the real one than the gap without."], "caution": "The crystal's structure or ground state is in some doubt; see the notes after the results.", "structure": {"cell": {"a": 9.201, "b": 6.627, "c": 8.489, "beta": 118.13}, "sites": [["Bi", "4a", 0, 0, 0], ["Zn", "4e", 0, 0.5147, 0.25], ["F", "4e", 0, 0.8557, 0.25], ["F", "8f", 0.0385, 0.3179, 0.4396], ["F", "8f", 0.2302, 0.4361, 0.8365]], "relaxed_in": "r²SCAN", "starting_structure": "a calculated one from the Alexandria database"}, "values": {"filled_shells": {"Bi 6s": {"electrons_per_atom": 1.9, "centre_eV": -7.35, "lower_mark_eV": -9.6, "upper_mark_eV": -0.4}, "Bi 6p": {"electrons_per_atom": 0.9, "centre_eV": -4.39, "lower_mark_eV": -5.6, "upper_mark_eV": -2.3}, "Zn 3d": {"electrons_per_atom": 9.9, "centre_eV": -3.66, "lower_mark_eV": -5.1, "upper_mark_eV": -1.7}, "F 2p": {"electrons_per_atom": 5.7, "centre_eV": -3.04, "lower_mark_eV": -5.2, "upper_mark_eV": -1.6}}, "shares_within_0.3_eV_of_the_valence_band_top_percent": {"F 2p": 64, "Bi 6s": 20, "Zn 3d": 13, "the rest": 2}, "shares_within_0.3_eV_of_the_conduction_band_bottom_percent": {"Bi 6p": 70, "F 2p": 11, "the rest": 18}, "shares_of_the_highest_filled_state_percent": {"F 2p": 64, "Zn 3d": 18, "Bi 6s": 17, "the rest": 1}, "shares_of_the_lowest_empty_state_percent": {"Bi 6p": 64, "F 2p": 7, "the rest": 29}}, "ground_state": {"method": "r²SCAN", "program": "our DFT code", "energy_above_hull_meV_per_atom": 137, "magnetic_order": "none"}, "notes_on_the_results": {"notes": ["The remaining notes are on the crystal's structure and ground state.", "The crystal's relaxation moved far from the starting structure.", "Another structure of this formula, one from the Materials Project in space group C2/c too but with its atoms arranged differently, lies 76 meV per atom below the crystal."]}, "run_times": {"this_property": ["Our DFT code, r²SCAN single point with density of states (14 atoms, 5×5×5 k-mesh, 11×11×11 k-mesh for the density of states): 72 s on 16 vCPUs (Intel Xeon)."]}}